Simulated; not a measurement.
{"material": "amorphous Zn₅₄In₂₂Sn₁₉Ga₅ oxide", "nominal_atomic_percent": {"Ga": 2.15, "In": 9.46, "O": 56.99, "Sn": 8.17, "Zn": 23.23}, "how_its_cells_were_made": "The learned potential PET-MAD-S 1.6 cooled 6 melts of about 100 atoms (starting temperature 3200 to 4000 K) at 71 to 220 K/ps, with its pressure corrected to DFT's, to 45% of their starting temperature, and then to 300 K in a few ps. VASP, in r²SCAN+rVV10 without spin, then relaxed each glass's atoms and volume at 0 K. Springs kept the hot anions from pairing. So fast a quench leaves more disorder than a real glass has, and the composition may really crystallise or unmix.", "cell": "Number 6 of 6. One cell's values scatter about the glass's.", "atoms_in_the_cell": {"Ga": 2, "In": 10, "O": 57, "Sn": 8, "Zn": 23}, "structure": {"method": "A learned potential's quench, last relaxed in r²SCAN+rVV10 by our DFT code.", "cubic_cell_side_angstrom": 10.936, "positions_angstrom": {"Ga": [[7.97, 10.74, 5.69], [7.83, 0.2, 0.42]], "In": [[2.17, 4.62, 8.46], [8.2, 5.65, 2.44], [8.11, 8.82, 8.61], [10.06, 10.91, 3.01], [3.39, 9.29, 8.27], [9.18, 2.81, 5.01], [0.09, 9.03, 6.07], [5.46, 9.95, 2.91], [0.09, 7.06, 8.4], [7.52, 5.95, 10.34]], "O": [[6.77, 9.61, 4.56], [0.22, 0.61, 10.7], [1.1, 7.34, 4.57], [4.69, 1.81, 9.44], [6.35, 7.49, 9.6], [1.35, 10.59, 5.61], [4.41, 7.95, 6.8], [2.3, 3.2, 10.09], [10.28, 9.15, 8.1], [6.22, 2.31, 7.19], [2.9, 5.6, 6.33], [5.35, 9.92, 9.08], [7.03, 4.28, 9.18], [2.24, 1.91, 4.68], [10.56, 1.85, 3.65], [5.03, 0.04, 6.64], [4.96, 8.39, 1.65], [0.96, 9.74, 2.87], [4.55, 0.66, 3.8], [1.76, 8.11, 7.16], [9.25, 7.06, 9.63], [2.09, 10.85, 8.58], [8.53, 9.64, 10.47], [3.9, 6.3, 4.04], [3.4, 8.11, 9.97], [2.25, 2.77, 7.34], [10.04, 7.09, 6.39], [7.48, 1.34, 9.91], [2.12, 0.96, 2.19], [8.57, 3.88, 3.42], [3.55, 9.15, 4.27], [6.34, 5.46, 6.11], [8.4, 6.8, 4.16], [8.84, 1.08, 1.64], [4.23, 5.08, 8.66], [1.12, 5.96, 9.94], [4.67, 3.36, 5.12], [6.09, 5.53, 2.75], [9.18, 9.23, 2.24], [0.48, 8.82, 0.04], [10.17, 3.53, 9.64], [8.59, 4.47, 0.63], [1.05, 4.36, 4.36], [10.44, 6.62, 1.62], [7.66, 10.64, 7.49], [0.42, 5.14, 7.47], [7.77, 7.18, 1.09], [9.46, 9.99, 4.93], [10.21, 2.05, 6.61], [7.47, 1.41, 4.92], [2.92, 3.9, 2.41], [6.25, 10.53, 1.09], [4.54, 5.44, 0.41], [8.79, 4.47, 6.48], [7.39, 8.01, 6.84], [0.25, 3.43, 1.41], [2.42, 6.85, 1.84]], "Sn": [[9.5, 8.15, 0.56], [6.1, 0.72, 8.47], [8.18, 6.39, 6.05], [2.51, 10.88, 3.98], [5.44, 1.58, 5.38], [1.38, 2.73, 2.99], [4.5, 6.55, 2.09], [2.93, 7.54, 5.44]], "Zn": [[8.36, 3.02, 10.08], [3.21, 4.02, 0.57], [5.22, 3.58, 9.32], [0.33, 10.29, 9.3], [1.91, 7.44, 0.04], [10.24, 3.58, 7.75], [2.79, 3.68, 5.62], [2.12, 5.51, 3.24], [1.1, 1.46, 6.34], [1.19, 10.56, 1.04], [0.42, 5.71, 5.61], [9.3, 2.9, 1.91], [0.54, 2.44, 10.61], [5.81, 9.13, 6.25], [2.86, 1.62, 8.89], [7.05, 3.96, 7.23], [10.67, 5.06, 0.25], [8.28, 8.62, 3.77], [0.77, 7.8, 2.66], [5.64, 9.03, 10.82], [5.44, 4.89, 4.38], [4.58, 6.65, 9.78], [4.73, 5.97, 7.02]]}}, "density": {"method": "The volume that VASP's r²SCAN+rVV10 gave after the learned potential's quench.", "known_error": "It was 4% from the measured density (root mean square) in 45 oxide glasses and dense films.", "g_per_cm3": 5.91}, "thermal_conductivity": {"method": "Calculated by the harmonic theory of Allen and Feldman, in r²SCAN+rVV10 without spin, by our plane-wave PAW DFT code. That relaxed the cell's atoms again at its volume, to 0.003 eV/Å, and found its force constants by perturbation theory, at 500 eV and Γ. They were interpolated to 4×4×4 wavevectors, with the long-ranged forces of the Born charges. A mode's diffusivity sums its couplings to the others by the heat flux, and we gave that sum's delta function a Gaussian's standard deviation of 0.96 meV, which is four spacings of the lower half of the modes. The modes have Bose–Einstein statistics, and the structure is frozen at every temperature. Anharmonicity, the long free paths of sound waves, any electrons' heat and a film's interfaces are left out.", "known_error": "It usually reads low, and it failed its check on films. For about 55 bulk oxide glasses at room temperature, it gave a median 0.8 of the measured value, and 0.65 to 1.1 for eight in ten. About a quarter of those were measured as diffusivities, which we multiplied by our own heat capacities. For 19 oxide and nitride films the median was 0.8 too, but that range was 0.5 to 1.6, and it predicted the changes between one laboratory's films no better than assuming none. In–Zn and In–Ga–Zn oxides read 0.45 to 0.75, and no oxide of Hf or Zr could be checked. Other temperatures are nearly unchecked, and the cold values can be much lower still, as Si₃N₄'s was at 100 K.", "at_300_k_w_per_m_k": 0.745, "along_x_y_and_z_at_300_k_w_per_m_k": [0.646, 0.813, 0.775], "by_temperature_w_per_m_k": {"100 K": 0.441, "150 K": 0.566, "200 K": 0.649, "250 K": 0.706, "300 K": 0.745, "400 K": 0.791, "500 K": 0.817, "600 K": 0.831}}, "dielectric_response": {"method": "Perturbation theory in r²SCAN+rVV10 by our DFT code, on a shifted 2×2×2 mesh, with the ions' part from the harmonic modes at Γ. One soft mode can dominate that part in a cell.", "known_error": "These weren't themselves checked against measurements. In 356 oxide cells both constants were a median 2% above those of a method in VASP, whose static constant erred by about 25% against measured oxides. That one was 1.6 to 1.8 times too high for five of nine films with much La or Zr, and only 0.4 to 0.6 of the four highest measured constants, those of Nb₂O₅, SrTa₂O₆, LaLuO₃ and a bismuth borate.", "electronic_dielectric_constant": 4.18, "static_dielectric_constant": 14.9, "mean_born_charges_e": {"Ga": 2.9, "In": 3.21, "O": -2.06, "Sn": 3.88, "Zn": 2.1}}, "notes_on_the_results": {"remarks": ["1 of the 6 melts showed Bragg peaks at first, and ended amorphous only when cooled again, faster."]}, "run_times": ["r²SCAN+rVV10 relaxation, perturbation theory with a field and Allen–Feldman sums in our DFT code (100 atoms): 732 s on 16 vCPUs (AMD EPYC)."]}